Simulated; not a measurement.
{"film": "amorphous In–Ga oxide (In:Ga = 1:5)", "defect": "an oxygen vacancy", "method": "Plane-wave PAW DFT in VASP 6.6.1, with the potentials In_d, Ga_d_GW, Zn, O and H, at 450 eV, in a periodic amorphous cell of about 72 metal atoms, made self-consistent at the one k-point (¼, ¼, ¼). Each run begins with a rough one in PBEsol, which in a charged cell gives a BRMIX warning, as it starts from neutral atoms. Every run is a single point at a structure that r²SCAN relaxed in our DFT code, in a cell that a learned potential had quenched. A defect's structure is a minimum from a search about one site. It needn't be the lowest there, nor its charge the stable one. The cell has one defect for about 100 O, and a uniform background cancels any charge. Its O are matched to the perfect film's by the least movement, which also names any vacant site, and a distance from the defect is from the nearest of that site and its H. r²SCAN and LAK are meta-GGAs, and HSE06 is a screened hybrid. A quadrupole coupling, as NMR sees it, is C_Q = eQV_zz/h, where V_zz is the largest principal value in size of the electric field gradient at the nucleus, with the atoms at rest and no spin. η is that tensor's asymmetry, from 0 to 1, and near 1 the sign of C_Q means little. Q is 2.85783 for ²H, −25.58 for ¹⁷O, 772 for ¹¹⁵In, 107 for ⁷¹Ga and 122 for ⁶⁷Zn, in mb (Pyykkö, Mol. Phys. 116, 1328, 2018), the last good to 8%. The cores are frozen, so their polarisation is left out. The atoms described are any H, any hydroxyl's O, the nearest metal to any H on metal and, where electrons are trapped, the nearby metal or pair of metals whose spheres gain most s electrons in r²SCAN. Beside an H, those must also match the metals that hold the electrons in our DFT code. If that leaves no O or no metal, the most changed one is added, which is that within 4 Å whose 1s level the defect moves most, up or down. In, Ga and Zn count as bonded to O within 2.65, 2.35 and 2.5 Å, and to H within 2.45, 2.2 and 2.25, and H to O within 1.3.", "film's_making": "The film is modelled by 8 cubic, periodic and stoichiometric cells of 180 atoms, with no surface and no hydrogen of their own. A learned potential cooled each from a melt, at 10 K/ps from 1,900 to 700 K, at no pressure. r²SCAN relaxed the cells to zero pressure, though a cube keeps a shear stress of about 1 GPa, and aged them: it put a vacancy (neutral, and +2) or a proton at each O, or a hydride beside each metal atom, relaxed, undid that and relaxed again, and kept any form that was over 0.04 eV lower with no O–O or metal–metal bond. A wider search can still find lower ones. A sputtered or ALD film isn't made so, and its structure may differ.", "known_errors": "Against PySCF's r²SCAN with all electrons in 11 small molecules, the gradients at In, Ga and Zn were on average 10 to 12% too small with the usual potentials, and 2 to 4% with semicore ones, which free the next s and p shells. With either they were about 4% too small at O, and 3% too large at H. In four cells of amorphous InGaZnO₄, semicore potentials raised In's by 10%, Ga's by 9% and Zn's by 4%. No value here is corrected for that. In five defects' cells with the usual potentials, a cutoff of 600 eV or four k-points moved an element's in r²SCAN by under 1% on average. No larger cell was tried, and no second code has repeated a film.", "lab_check": "Against seven measured couplings of Zn, Ga and O in crystalline oxides and hydroxides, r²SCAN's median miss was 20%, which misses our bar of 15%, LAK's 20% and HSE06's 18%. r²SCAN's were 20 to 26% too small at three Ga, 43% at the one Zn, and up to 17% too large at three O. With semicore potentials, which we tried afterwards, its median miss was 18%. We found none at In or H, or in a film.", "series": "Quadrupole couplings: oxygen vacancies in amorphous In–Ga oxide (In:Ga = 1:5)", "cell": {"name": "cell 5, site 147", "atoms_with_no_defect": "In12 Ga60 O108", "side_Å": 12.96, "film's_density_g/cm³": 5.5}, "charge": "0", "metals_about_the_vacant_site_in_the_perfect_film": "Ga3", "atoms_within_4_Å_of_the_defect_or_described_below,_by_their_numbers_in_this_cell,_xyz_in_Å": "the vacant site: 0.00 0.00 0.00; Ga 36: 0.60 -0.62 1.16; Ga 43: -0.99 -1.28 -0.61; Ga 62: -0.47 2.00 -0.35; O 72: -1.63 1.74 1.03; O 130: 0.91 0.78 2.37; O 78: 1.93 -1.91 0.57; O 127: -1.99 -0.54 -1.96; O 166: 0.72 -0.57 -2.72; O 100: 0.80 2.08 -1.89; O 97: -0.10 -1.67 2.59; Ga 15: 1.98 0.75 -2.30; O 86: 0.84 2.97 0.57; O 85: -0.26 -2.83 -1.43; O 87: 3.23 0.19 -1.04; O 93: -2.26 -2.54 0.06; O 92: -1.57 2.59 -1.69; Ga 60: 1.18 -3.36 -0.46; Ga 63: -1.01 -0.12 -3.49; Ga 65: -1.12 2.22 2.79; Ga 35: 1.71 2.53 2.19; O 98: -3.92 0.25 0.72", "nuclei": [{"nucleus": "¹⁷O of atom 72", "is": "the most changed O within 4 Å", "neighbours_(and_how_many_O_each_metal_has)": "Ga at 1.82 Å (4 O), Ga at 1.89 Å (4 O), Ga at 2.12 Å (5 O)", "from_the_defect_Å": 2.59, "in_the_perfect_film": "Ga at 1.85 Å (5 O), Ga at 1.87 Å (4 O), Ga at 1.98 Å (5 O)", "moved_from_there_Å": 0.29, "in_the_perfect_film_in_r²SCAN": {"C_Q_MHz": 5.57, "η": 0.13}, "C_Q_MHz": {"r²SCAN": 5.33, "LAK": 4.98, "HSE06": 5.52}, "η": {"r²SCAN": 0.66, "LAK": 0.66, "HSE06": 0.66}}, {"nucleus": "⁷¹Ga of atom 36", "is": "a metal with a share of the trapped electrons", "neighbours": "O at 1.87, 1.91 and 1.94 Å; nearest metal Ga at 2.47 Å", "from_the_defect_Å": 1.45, "in_the_perfect_film": "O at 1.88, 1.91, 1.92, 1.92 and 2.06 Å; nearest metal Ga at 2.86 Å", "moved_from_there_Å": 0.6, "s_electrons_gained_in_r²SCAN": 0.12, "in_the_perfect_film_in_r²SCAN": {"C_Q_MHz": 18.6, "η": 0.88}, "C_Q_MHz": {"r²SCAN": -21.0, "LAK": -21.9, "HSE06": -21.9}, "η": {"r²SCAN": 0.82, "LAK": 0.81, "HSE06": 0.81}}, {"nucleus": "⁷¹Ga of atom 43", "is": "a metal with a share of the trapped electrons", "neighbours": "O at 1.84, 1.90 and 1.91 Å; nearest metal Ga at 2.47 Å", "from_the_defect_Å": 1.73, "in_the_perfect_film": "O at 1.82, 1.85, 1.85 and 1.88 Å; nearest metal Ga at 2.88 Å", "moved_from_there_Å": 0.16, "s_electrons_gained_in_r²SCAN": 0.08, "in_the_perfect_film_in_r²SCAN": {"C_Q_MHz": 15.4, "η": 0.72}, "C_Q_MHz": {"r²SCAN": 20.9, "LAK": 21.6, "HSE06": 21.5}, "η": {"r²SCAN": 0.93, "LAK": 0.98, "HSE06": 0.95}}], "other_atoms_within_4_Å": {"columns": "the atom (and its neighbours), its distance from the defect in Å, C_Q in MHz in the perfect film in r²SCAN, the same here in r²SCAN, LAK and HSE06, and η here in r²SCAN", "rows": ["Ga 62 (4 O, was 5 O) 2.09 8.9 39.3 39.7 41.1 0.18", "O 130 (Ga3) 2.65 2.99 3.88 3.71 3.98 0.84", "O 78 (Ga3) 2.77 -3.33 -2.73 -2.67 -2.82 0.91", "O 127 (Ga3) 2.85 4.70 4.98 4.68 5.12 0.30", "O 166 (Ga3) 2.87 6.17 5.65 5.40 5.79 0.20", "O 100 (Ga3, was Ga4) 2.92 -4.65 5.24 5.08 5.33 0.37", "O 97 (Ga3) 3.08 5.57 5.67 5.36 5.84 0.31", "Ga 15 (4 O) 3.13 -16.3 -15.8 -15.7 -16.4 0.09", "O 86 (Ga3) 3.14 5.84 5.73 5.33 5.96 0.17", "O 85 (Ga3) 3.18 2.57 2.59 2.47 2.70 0.62", "O 87 (Ga3) 3.40 4.97 5.59 5.34 5.70 0.67", "O 93 (InGa2) 3.40 5.32 5.23 4.87 5.45 0.41", "O 92 (InGa2) 3.46 5.16 5.11 4.74 5.32 0.41", "Ga 60 (5 O) 3.59 23.7 22.4 22.6 23.0 0.07", "Ga 63 (4 O) 3.63 19.6 19.4 19.6 19.9 0.87", "Ga 65 (4 O) 3.74 29.3 28.9 29.2 29.8 0.88", "Ga 35 (5 O, was 4 O) 3.76 -17.1 -16.1 -16.4 -16.6 0.78", "O 98 (InGa2) 4.00 4.64 4.75 4.49 4.91 0.34"]}, "run_times": ["r²SCAN ground state, with core levels and field gradients, in VASP, 2 runs (179 to 180 atoms): 736 to 766 s each on 16 vCPUs (AMD EPYC).", "LAK ground state, with core levels and field gradients, in VASP (179 atoms): 892 s on 16 vCPUs (AMD EPYC).", "HSE06 ground state, with core levels and field gradients, in VASP (179 atoms): 3,301 s on 16 vCPUs (AMD EPYC)."]}